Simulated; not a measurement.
{"formula": "KBi(NO3)Cl3", "space_group": "P2_1/c", "property": "band gap under pressure", "method": {"name": "r²SCAN, from cells of slightly less and more volume with the shape and atoms relaxed, at 0 K", "program": "dft", "known_error": "In our tests of r²SCAN on nine mostly stiff crystals without moments, the gap's dE/d ln V was on average 1.0 eV from the measured one and its dE/dP 7 meV per GPa, though a soft crystal's error per GPa can be many times that."}, "notes": ["The slopes leave out spin–orbit coupling, which can change them.", "The remaining notes are on the crystal's structure and ground state.", "With spin–orbit coupling a gap in r²SCAN is usually too narrow, so it needn't be nearer the real one than the gap without."], "caution": "The crystal's structure or ground state is in some doubt; see the notes after the results.", "structure": {"cell": {"a": 9.204, "b": 8.69, "c": 9.565, "beta": 103.48}, "sites": [["K", "4e", 0.1396, 0.1025, 0.2982], ["Bi", "4e", 0.3497, 0.5911, 0.2994], ["N", "4e", 0.1746, 0.6997, 0.5415], ["Cl", "4e", 0.1418, 0.0778, 0.641], ["Cl", "4e", 0.3646, 0.1411, 0.9782], ["Cl", "4e", 0.4596, 0.5469, 0.814], ["O", "4e", 0.1151, 0.6244, 0.4322], ["O", "4e", 0.1217, 0.7987, 0.1503], ["O", "4e", 0.2927, 0.7254, 0.0421]], "relaxed_in": "r²SCAN", "starting_structure": "a calculated one from the Materials Project"}, "values": {"gap_slope_with_pressure_meV_per_GPa": -56.5, "gap_slope_with_log_volume_eV": 1.1, "least_direct_gap_slope_with_log_volume_eV": 1.07, "hydrostatic_bulk_modulus_GPa": 19.4}, "ground_state": {"method": "r²SCAN", "program": "dft", "energy_above_hull_meV_per_atom": 0, "band_gap_eV": 3.9, "band_gap_with_spin_orbit_eV": 3.28, "magnetic_order": "none"}, "notes_on_the_results": {"notes": ["With 2% less and more volume (steps of 0.02 in ln V), and the shape and atoms relaxed, the pressure changes by +0.42 and −0.36 GPa, which is a bulk modulus of 19.4 GPa. Each 1% of volume changes a by 0.37%, b by 0.42% and c by 0.25%, and the angles too.", "The r²SCAN gap changes by −23 meV when squeezed and by +20 meV when stretched, so dE/d ln V is 1.10 eV and dE/dP is −56.5 meV per GPa.", "The least direct gap changes by −23 meV when squeezed and by +19 meV when stretched, so its dE/d ln V is 1.07 eV and its dE/dP is −55.1 meV per GPa.", "The remaining notes are on the crystal's structure and ground state.", "The crystal's relaxation moved far from the starting structure.", "The ground state's band edges weren't searched for again with spin–orbit coupling, so its gap with that may be too wide.", "Without spin–orbit coupling, a wide gap in r²SCAN of an oxide of Bi is typically within about 10% of the measured edge of absorption."]}, "run_times": {"this_property": ["r²SCAN relaxation in a fixed cell, 9 runs (36 atoms, 60 k-points): from 44 s (4 steps) to 98 s (9 steps) on 16 vCPUs (AMD EPYC), summing to 9.6 min.", "r²SCAN single point with band energies, 3 runs (36 atoms, 18 k-points): from 17 s (bands at 24 k-points) to 19 s (bands at 25 k-points) on 16 vCPUs (AMD EPYC), summing to 55 s.", "Together these used 2.8 vCPU-hours."]}}